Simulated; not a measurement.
{"formula": "Li2CeBr6", "space_group": "P-31c", "property": "relaxed structure and formation energy", "method": {"name": "r²SCAN+rVV10", "program": "dft", "known_error": "On layered crystals in our tests, it missed measured formation enthalpies by 0.08 eV per atom and volumes by 1.9% on average. Its competing phases and elements may have used any of our builds. Put on one zero, their energies agreed within 0.13 meV per atom in nine of ten, but about one magnetic run in fifty ended in another state."}, "notes": ["A learned potential took the relaxation's first steps, and DFT finished it. No distortion of lower symmetry was looked for, except any that an order of spins or orbitals brings, so the crystal may be unstable against one.", "The hull is built from a list of measured and predicted phases of these elements, in the same method. Most of those were relaxed by a learned potential and then loosely by DFT, which in a few left the potential's cell as it was.", "A label such as Li1 counts that element's sites, in the structure's order.", "The formation energy is relative to bcc Li, fcc Ce and solid Br₂.", "r²SCAN leaves the 4f electron of trivalent Ce at the Fermi level, which can make an insulator a metal. A partly filled 4f shell has several states in r²SCAN, and a calculation can end in one that is up to 0.1 eV per atom above the lowest.", "The gap of a halide in r²SCAN+rVV10 is typically 25 to 35% too narrow, by our tests."], "caution": "Some of these results are doubtful; see the notes after them.", "structure": {"cell": {"a": 6.841, "c": 12.547}, "sites": [["Li", "2a", 0, 0, 0.25], ["Li", "2c", "1/3", "2/3", 0.25], ["Ce", "2d", "2/3", "1/3", 0.25], ["Br", "12i", 0.005, 0.3332, 0.1267]], "relaxed_in": "r²SCAN+rVV10", "before_relaxation": {"source": "a guess, made by putting other elements into another crystal's structure, and relaxing or resizing it with learned potentials", "space_group": "P-31c", "cell": {"a": 6.857, "c": 13.466}, "sites": [["Li", "2a", 0, 0, 0.25], ["Li", "2c", "1/3", "2/3", 0.25], ["Ce", "2d", "2/3", "1/3", 0.25], ["Br", "12i", 0.0038, 0.3336, 0.1342]]}}, "values": {"formation_energy_eV_per_atom": -1.749, "energy_above_hull_meV_per_atom": 0, "cohesive_energy_eV_per_atom": 3.58, "band_gap_eV": 1.48, "gap_is_direct": true, "least_direct_gap_eV": 1.48, "density_g_per_cm3": 4.14, "volume_Å3_per_atom": 28.25, "magnetic_order": "none", "dimensions_of_bonding": 2, "is_polar": false, "nearest_neighbours_Å": {"Li–Br": 2.74, "Ce–Br": 2.78}, "neighbours": {"Li1": "6 Br at 2.74 Å [LiBr₆ octahedron]", "Li2": "6 Br at 2.74 Å [LiBr₆ octahedron]", "Ce": "6 Br at 2.78 Å [CeBr₆ octahedron]", "Br": "2 Li at 2.74 Å and 1 Ce at 2.78 Å"}, "shortest_distances_of_other_pairs_Å": {"Li–Li": 3.95, "Li–Ce": 3.95}, "lowest_mixture_of_other_formulas": [{"formula": "CeBr4", "space_group": "I4_1/a", "share_of_atoms": 0.556, "formation_energy_eV_per_atom": -1.754, "structure_is_by_analogy": true}, {"formula": "LiBr", "space_group": "Fm-3m", "share_of_atoms": 0.444, "formation_energy_eV_per_atom": -1.736, "structure_is_from": "the Materials Project"}], "energy_above_that_mixture_meV_per_atom": -3}, "notes_on_the_results": {"notes": ["Through its 6 Br, each Li shares edges with 3 Li and 3 Ce. Through its 6 Br, Ce shares edges with 6 Li.", "The strongest bonds, judged by their lengths, form layers, and the shortest contact between those is Br–Br at 3.90 Å.", "Another structure of this formula, one built by analogy with a form of Li₂UBr₆, in space group P-31m, is level with the crystal, and has nearly the same volume.", "No moments survive from a start with parallel spins.", "The band gap is direct, at a point near k = (0.11, 0, 0). The conduction bands are as low at Γ, to within 0.01 eV. Here k is in the reciprocal axes of the conventional cell.", "Its Ce comes out tetravalent, with no moment, which is doubtful in a compound without N, O, F or Cl: in our tests Ce was trivalent in all 30 such compounds that had a gap and a measured structure, though most of their formulas ask for that. So the real crystal, if it exists, may have moments on Ce, and then a narrower gap or none, whatever the method's usual error."]}, "run_times": {"relaxation_and_ground_state": ["The learned potential PET-MAD, first guess at the structure, which DFT may not use (18 atoms): 13 s on 4 vCPUs (AMD EPYC).", "r²SCAN+rVV10 single point (18 atoms, 32 k-points, spin-polarised): 27 s on 4 vCPUs (Intel Xeon).", "r²SCAN+rVV10 relaxation, 3 runs (18 atoms): from 7 s (32 k-points, 7 steps) to 17 s (32 k-points, 2 steps) on 16 vCPUs, summing to 36 s.", "r²SCAN+rVV10 single point with band energies, 2 runs (18 atoms, 32 k-points): 11 s (bands at 22 k-points) and 12 s (bands at 24 k-points) on 16 vCPUs (Intel Xeon).", "Together these used 18 vCPU-minutes."]}}